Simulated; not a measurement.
{"formula": "Zr3As2", "space_group": "Pnma", "property": "orbital make-up of the electronic states", "method": {"name": "r²SCAN, with Löwdin's projections of the states", "program": "our DFT code", "known_error": "In our tests on 61 crystals, our DFT code and VASP agreed within 0.05 eV on a centre and 1 point on a share nine times in ten, but another choice of orbitals often changes a share by 10 to 60% of itself, and typically moves a centre by 0.1 eV, or by 0.3 for an early metal's d and 0.7 for a metal's p."}, "notes": ["Our DFT code projects the states on free atoms' orbitals, made orthogonal by Löwdin's method, and our own script averages over energy, so counts and shares are approximate.", "A shell's centre is the mean energy of the middle 80% of its filled states, over all its element's atoms, and its marks are the means around their 10% and 90% points. Its count includes its share of the bonds, so a formally empty shell has one too.", "Energies are from the Fermi level, and states are counted down to −17 eV. A shell may have gaps between its marks, so its centre is a mean and needn't be a level. Weight in a distant band can pull a mark far out, and the centre too.", "Densities of states are of both spins, and are converged to about 5%, except beside narrow peaks and in dips. Those at the Fermi level are averaged over about 0.1 eV, so beside a steep edge they take in its tail.", "The rest of the states lies in shells that aren't named, such as most elements' outer s, or in no orbital, as between the atoms. Most metals' empty p shells aren't projected on, so their neighbours' counts and shares take in part of that weight."], "structure": {"cell": {"a": 10.59, "b": 3.763, "c": 10.144}, "sites": [["Zr", "4c", 0.0442, 0.25, 0.1257], ["Zr", "4c", 0.2154, 0.25, 0.7966], ["Zr", "4c", 0.375, 0.25, 0.0677], ["As", "4c", 0.3061, 0.25, 0.5013], ["As", "4c", 0.4723, 0.25, 0.8212]], "relaxed_in": "r²SCAN", "starting_structure": "a calculated one from the Materials Project"}, "values": {"filled_shells": {"Zr 4d": {"electrons_per_atom": 3.1, "centre_eV": -2.3, "lower_mark_eV": -6.6, "upper_mark_eV": -0.5}, "As 4s": {"electrons_per_atom": 1.5, "centre_eV": -11.79, "lower_mark_eV": -12.3, "upper_mark_eV": -10.6}, "As 4p": {"electrons_per_atom": 3.7, "centre_eV": -3.9, "lower_mark_eV": -5.4, "upper_mark_eV": -2.5}}, "states_at_the_fermi_level_per_eV_per_atom": 0.52, "mean_states_per_eV_per_atom_in_ranges_from_the_fermi_level": {"−1.5 to 0 eV": 0.72, "−0.3 to 0 eV": 0.42, "0 to 0.3 eV": 0.56, "0 to 1.5 eV": 0.6}, "shares_at_the_fermi_level_percent": {"Zr 4d": 88, "As 4p": 6, "As 4s": 1, "the rest": 5}, "states_at_the_fermi_level_per_eV_per_atom_of_its_element": {"Zr 4d": 0.76, "As 4s": 0.009, "As 4p": 0.081}}, "ground_state": {"method": "r²SCAN", "program": "our DFT code", "energy_above_hull_meV_per_atom": 0, "magnetic_order": "none"}, "notes_on_the_results": {"notes": ["Within 1.5 eV of the Fermi level the density of states, per eV and atom and averaged over about 0.1 eV, is highest (1.13) at −1.10 eV. It stays above half of that from −1.58 to −0.63 eV. Within 1.5 eV of the Fermi level it is lowest (0.34) at −0.45 eV."]}, "run_times": {"this_property": ["Our DFT code, r²SCAN single point with density of states (20 atoms, 160 k-points, 882-point k-mesh for the density of states): 1.9 min on 16 vCPUs (Intel Xeon)."]}}